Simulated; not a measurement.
{"formula": "LaPt2Ga2", "space_group": "I4/mmm", "property": "relaxed structure and formation energy", "method": {"name": "r²SCAN", "program": "our DFT code", "known_error": "On alloys and other crystals with few anions or none in our tests, it missed measured formation enthalpies by 0.05 eV per atom and volumes by 1.5% on average. Its competing phases and elements may have used any of our builds. Put on one zero, their energies agreed within 0.13 meV per atom in nine of ten, but about one magnetic run in fifty ended in another state."}, "notes": ["A learned potential took the relaxation's first steps, and DFT finished it. No distortion of lower symmetry was looked for, except any that an order of spins or orbitals brings, so the crystal may be unstable against one.", "The values with spin–orbit coupling rest on a further run, with no atom moved. All the others leave it out. In our tests on six compounds, our DFT code and VASP differed by 0.01 eV per atom on average in the coupling's effect on the formation energy.", "The hull is built from a list of measured and predicted phases of these elements, in the same method. Most of those were relaxed by a learned potential and then loosely by DFT, which in a few left the potential's cell as it was.", "In our tests the cohesive energies of 22 transition metals missed by 0.4 eV per atom on average, and a compound carries its elements' errors in proportion.", "The states at the Fermi level are averaged over about 0.1 eV.", "The formation energy is relative to double hcp La, fcc Pt and α-Ga."], "values": {"formation_energy_eV_per_atom": -1.045, "energy_above_hull_meV_per_atom": 29, "cohesive_energy_eV_per_atom": 5.24, "band_gap_eV": 0.0, "states_at_fermi_level_per_eV_per_atom": 0.61, "unenhanced_sommerfeld_coefficient_mJ_per_K2_per_mol_of_atoms": 1.44, "density_g_per_cm3": 11.19, "volume_Å3_per_atom": 19.84, "magnetic_order": "none", "formation_energy_with_spin_orbit_eV_per_atom": -1.028, "band_gap_with_spin_orbit_eV": 0.0, "states_at_fermi_level_with_spin_orbit_per_eV_per_atom": 0.59, "dimensions_of_bonding": 3, "is_polar": false, "nearest_neighbours_Å": {"Pt–Ga": 2.53, "La–Pt": 3.32}, "neighbours": {"La": "8 Pt at 3.32 Å and 8 Ga at 3.45 Å", "Pt": "4 Ga at 2.53 Å, 1 Pt at 2.69 Å and 4 La at 3.32 Å", "Ga": "4 Pt at 2.53 Å, 4 Ga at 3.03 Å and 4 La at 3.45 Å [distorted cuboctahedron]"}, "lowest_mixture_of_other_formulas": [{"formula": "La2Pt3Ga5", "space_group": "Ibam", "share_of_atoms": 0.5, "formation_energy_eV_per_atom": -1.019, "structure_is_from": "Alexandria"}, {"formula": "LaPt3Ga2", "space_group": "P6/mmm", "share_of_atoms": 0.3, "formation_energy_eV_per_atom": -1.013, "structure_is_from": "the Materials Project"}, {"formula": "LaPt2Ga", "space_group": "Pnma", "share_of_atoms": 0.2, "formation_energy_eV_per_atom": -1.121, "structure_is_from": "Alexandria"}], "energy_above_that_mixture_meV_per_atom": -8}, "structure": {"cell": {"a": 4.287, "c": 10.796}, "sites": [["La", "2a", 0, 0, 0], ["Pt", "4e", 0, 0, 0.3752], ["Ga", "4d", 0, 0.5, 0.25]], "relaxed_in": "r²SCAN", "before_relaxation": {"source": "a calculated one from the Alexandria database", "space_group": "I4/mmm", "cell": {"a": 4.293, "c": 11.057}, "sites": [["La", "2a", 0, 0, 0], ["Pt", "4e", 0, 0, 0.3771], ["Ga", "4d", 0, 0.5, 0.25]]}}, "notes_on_the_results": {"notes": ["The crystal lies 29 meV per atom above another structure of this formula, one built by analogy with a form of LaPd₂Ga₂, in space group P4/nmm. That structure has a formation energy of −1.074 eV per atom and 19.5 Å³ per atom, and is listed with 10 atoms in its primitive cell. On its own mesh of k-points, that structure's gap is zero in r²SCAN.", "No lower state came from starting with parallel or opposed spins."]}, "run_times": {"relaxation_and_ground_state": ["The learned potential PET-MAD, first guess at the structure, which DFT may not use (5 atoms): 11 s on 4 vCPUs (AMD EPYC).", "Our DFT code, r²SCAN single point, 15 runs: from 6 s (5 atoms, 8×8×8 k-mesh, light settings) to 43 s (10 atoms, 200 k-points, spin-polarised, light settings) on 4 vCPUs, summing to 3.8 min.", "Our DFT code, r²SCAN single point (10 atoms, 256 k-points, spin-polarised, light settings): 24 s on 16 vCPUs (Intel Xeon).", "Our DFT code, r²SCAN relaxation, 2 runs (5 atoms, 5 steps): 13 s (400 k-points) and 19 s (864 k-points) on 4 vCPUs (Intel Xeon).", "Our DFT code, r²SCAN single point with band energies (5 atoms, 512 k-points, bands at 199 k-points): 11 s on 4 vCPUs (Intel Xeon).", "Our DFT code, r²SCAN single point with density of states (5 atoms, 243 k-points, 1,944-point k-mesh for the density of states): 11 s on 4 vCPUs (Intel Xeon).", "Our DFT code, r²SCAN+SOC single point with density of states (5 atoms, 243 k-points, 1,944-point k-mesh for the density of states): 12 s on 16 vCPUs (AMD EPYC).", "Together these used 29 vCPU-minutes."]}}